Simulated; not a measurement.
{"formula": "C6H6Cl2KNO3S", "space_group": "P2_1/c", "property": "refractive index and optical absorption", "method": {"name": "r²SCAN+rVV10 by independent particles, moved to HSE06's gap, without excitons, local fields, phonons or spin–orbit coupling", "program": "dft", "known_error": "In our tests on 54 crystals with direct gaps over 1.2 eV, it missed the refractive index measured below the gap by 3% on average, while Abbe numbers were about a quarter too high, and absorption near the edge was often only half the measured."}, "notes": ["Local fields would lower the index and the absorption most for light polarised perpendicular to its layers. In our tests on four layered semiconductors, that index less the one within the layers was 0.2 to 0.6 too high, so a large birefringence may be half the real one, and a small one many times too small or of the wrong sign.", "Coordinates of k are in the reciprocal axes of the conventional cell.", "The remaining notes are on the crystal's structure and ground state.", "The gap in r²SCAN+rVV10 is typically 20 to 30% too narrow, by our tests."], "structure": {"cell": {"a": 15.338, "b": 9.75, "c": 6.674, "beta": 100.08}, "sites": [["K", "4e", 0.0615, 0.1112, 0.3766], ["C", "4e", 0.2687, 0.055, 0.8824], ["C", "4e", 0.3046, 0.5595, 0.3019], ["C", "4e", 0.3149, 0.1779, 0.9104], ["C", "4e", 0.3881, 0.551, 0.2501], ["C", "4e", 0.3989, 0.1867, 0.8603], ["C", "4e", 0.4347, 0.0719, 0.7824], ["O", "4e", 0.0516, 0.7001, 0.8651], ["O", "4e", 0.0995, 0.0045, 0.7707], ["O", "4e", 0.1476, 0.1701, 0.0486], ["N", "4e", 0.1631, 0.5903, 0.5964], ["H", "4e", 0.0786, 0.6653, 0.7533], ["H", "4e", 0.0981, 0.7568, 0.9427], ["H", "4e", 0.2683, 0.6554, 0.2826], ["H", "4e", 0.2856, 0.2662, 0.971], ["H", "4e", 0.4174, 0.6395, 0.1901], ["H", "4e", 0.4358, 0.2182, 0.3818], ["S", "4e", 0.1629, 0.0404, 0.9518], ["Cl", "4e", 0.2407, 0.5647, 0.8216], ["Cl", "4e", 0.4586, 0.5804, 0.7703]], "relaxed_in": "r²SCAN+rVV10", "starting_structure": "a measured one from the Crystallography Open Database"}, "values": {"refractive_index_at_long_wavelengths": 1.74, "electronic_permittivity": 3.04, "refractive_index_at_589_nm": 1.78, "refractive_index_at_589_nm_by_polarisation": {"nearly perpendicular to the ab plane": 1.7, "along b": 1.75, "at 9° from a": 1.88}, "birefringence_at_long_wavelengths": 0.16, "birefringence_at_589_nm": 0.184, "abbe_number": 29, "onset_of_direct_absorption_at_1_per_μm_eV": 4.49, "onset_above_band_gap_eV": 0.09, "onset_of_direct_absorption_at_10_per_μm_eV": 4.69, "direct_absorption_at_589_nm_per_μm": 0, "efficiency_of_an_ideal_solar_cell_0.5_μm_thick_by_direct_absorption_percent": 0.0}, "ground_state": {"method": "r²SCAN+rVV10", "program": "dft", "energy_above_hull_meV_per_atom": 356, "magnetic_order": "none"}, "notes_on_the_results": {"notes": ["Every transition is moved up by 1.03 eV, which makes the least direct gap 4.49 eV, as in HSE06. The band gap in HSE06 is 4.40 eV, and without phonons nothing is absorbed between the two.", "The transition across r²SCAN+rVV10's least direct gap, at the zone-boundary point k = (0.5, 0, 0), is weak: its Kane energy 2|p|²/m is 0.17 eV, as a mean over polarisations. That is summed over the 4 transitions within about 0.03 eV of the lowest. The first transition at that point whose mean Kane energy is 1 eV or more lies 0.74 eV higher.", "Some polarisation reaches 1 per μm at 4.49 eV, and at 4.81 eV all of them do, a spread of 0.32 eV. The first polarisation lies at 21° from a and the last at 40° from c, 81° apart.", "Up to 11 eV, the mean ε₂, smoothed by 0.1 eV, has peaks of 0.67 at 4.7 eV, 3.9 at 5.5 eV and 3.4 at 6.1 eV.", "The onsets share the error of HSE06's gap. In our tests on crystals other than halides to which it gave 4 to 6 eV, HSE06 missed 14 measured band gaps by 0.4 eV on average, nearly always too narrow, and 28 edges of absorption by as much, either way.", "The remaining notes are on the crystal's structure and ground state.", "Its volume ends 6% smaller than in the measured structure from which it began. The calculation leaves out thermal and zero-point expansion."]}, "run_times": {"this_property": ["HSE06 single point with band energies (80 atoms, 6 k-points, bands at 6 k-points): 45 s on 32 vCPUs (AMD EPYC).", "r²SCAN+rVV10 single point with independent-particle optics (80 atoms, 24 k-points, 12-point k-mesh for the optics, 383 bands, k·p interpolation between the k-points): 73 s on 16 vCPUs (AMD EPYC).", "r²SCAN+rVV10 single point with independent-particle optics (80 atoms, 24 k-points, 1 k-point for the optics, 119 empty bands): 39 s on 16 vCPUs (AMD EPYC).", "Together these used 54 vCPU-minutes."]}}